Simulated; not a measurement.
{"formula": "LiCaInN2", "space_group": "P2_1/c", "property": "effective masses", "method": {"name": "r²SCAN without spin–orbit coupling or phonons, as the bare bands' conductivity masses, averaged over each edge's carriers at 300 K", "program": "The DFT code and BoltzTraP2 26.3.1", "known_error": "In our tests against HSE06 with spin–orbit coupling, r²SCAN's mean masses were 8% off for the electrons of 12 semiconductors and 13% off for the holes of nine, which were mostly too light."}, "notes": ["A carrier's mass is the harmonic mean over directions.", "The distance to the next band is the least at one k-point, among the states within 0.1 eV of the edge.", "The remaining notes are on the crystal's structure and ground state.", "The gap in r²SCAN is typically 20 to 30% too narrow, by our tests."], "values": {"electron_mass_mₑ": 0.23, "electron_masses_by_direction_mₑ": {"at 5° from a": 0.18, "at 5° from the normal to the ab plane": 0.26, "along b": 0.28}, "electron_density_of_states_mass_mₑ": 0.23, "effective_density_of_conduction_states_at_300_K_per_cm3": 2.7e+18, "conduction_bottom_at": "Γ", "distance_to_the_next_conduction_band_eV": 1.61, "hole_mass_mₑ": 1.0, "hole_masses_by_direction_mₑ": {"at 18° from c": 0.58, "along b": 1.5, "at 18° from the normal to the bc plane": 1.7}, "hole_density_of_states_mass_mₑ": 1.3, "effective_density_of_valence_states_at_300_K_per_cm3": 3.8e+19, "valence_top_at": "Γ", "distance_to_the_next_valence_band_eV": 0.0}, "structure": {"cell": {"a": 6.116, "b": 7.158, "c": 6.159, "beta": 90.2}, "sites": [["Li", "4e", 0.1632, 0.1027, 0.414], ["Ca", "4e", 0.4756, 0.1298, 0.748], ["In", "4e", 0.1249, 0.6459, 0.4087], ["N", "4e", 0.2366, 0.1201, 0.0783], ["N", "4e", 0.2678, 0.6242, 0.0844]], "relaxed_in": "r²SCAN", "starting_structure": "a calculated one from the Open Quantum Materials Database"}, "ground_state": {"method": "r²SCAN", "program": "dft", "energy_above_hull_meV_per_atom": 1, "magnetic_order": "none"}, "run_times": {"this_property": ["r²SCAN single point with band energies, 6 runs (20 atoms, 36 k-points): from 14 s (bands at 65 k-points) to 24 s (bands at 320 k-points) on 16 vCPUs (Intel Xeon), summing to 1.8 min.", "BoltzTraP2, band interpolation and Boltzmann transport (20 atoms, 5 bands, 737 irreducible k-points): 27 s on 4 vCPUs (AMD EPYC).", "Together these used 31 vCPU-minutes."]}}